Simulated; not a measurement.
{"formula": "TaPt4Zn3", "space_group": "P4/mmm", "property": "relaxed structure and formation energy", "method": {"name": "r²SCAN", "program": "our DFT code", "known_error": "On alloys and other crystals with few anions or none in our tests, it missed measured formation enthalpies by 0.05 eV per atom and volumes by 1.5% on average. Its competing phases and elements may have used one too. Put on one zero, their energies agreed within 0.13 meV per atom in nine of ten, but about one magnetic run in fifty ended in another state."}, "notes": ["A learned potential took the relaxation's first steps, and DFT finished it. No distortion of lower symmetry was looked for, except any that an order of spins or orbitals brings, so the crystal may be unstable against one.", "The values with spin–orbit coupling rest on a further run, with no atom moved. All the others leave it out. In our tests on six compounds, our DFT code and VASP differed by 0.01 eV per atom on average in the coupling's effect on the formation energy.", "The hull is built from a list of measured and predicted phases of these elements, in the same method. Most of those were relaxed by a learned potential and then loosely by DFT, which in a few left the potential's cell as it was.", "In our tests the cohesive energies of 22 transition metals missed by 0.4 eV per atom on average, and a compound carries its elements' errors in proportion.", "The states at the Fermi level are averaged over about 0.1 eV.", "A label such as Pt1 counts that element's sites, in the structure's order.", "The formation energy is relative to bcc Ta, fcc Pt and hcp Zn.", "Our list of phases has no other structure of this formula, so none was compared."], "structure": {"cell": {"a": 2.847, "c": 14.476}, "sites": [["Ta", "1a", 0, 0, 0], ["Pt", "2h", 0.5, 0.5, 0.1348], ["Pt", "2h", 0.5, 0.5, 0.3791], ["Zn", "1b", 0, 0, 0.5], ["Zn", "2g", 0, 0, 0.26]], "relaxed_in": "r²SCAN", "before_relaxation": {"source": "a calculated one from the Alexandria database", "space_group": "P4/mmm", "cell": {"a": 2.874, "c": 14.637}, "sites": [["Ta", "1a", 0, 0, 0], ["Pt", "2h", 0.5, 0.5, 0.1332], ["Pt", "2h", 0.5, 0.5, 0.379], ["Zn", "1b", 0, 0, 0.5], ["Zn", "2g", 0, 0, 0.2597]]}}, "values": {"formation_energy_eV_per_atom": -0.654, "energy_above_hull_meV_per_atom": 9, "cohesive_energy_eV_per_atom": 5.04, "band_gap_eV": 0.0, "states_at_fermi_level_per_eV_per_atom": 0.29, "unenhanced_sommerfeld_coefficient_mJ_per_K2_per_mol_of_atoms": 0.68, "density_g_per_cm3": 16.37, "volume_Å3_per_atom": 14.67, "magnetic_order": "none", "formation_energy_with_spin_orbit_eV_per_atom": -0.629, "band_gap_with_spin_orbit_eV": 0.0, "states_at_fermi_level_with_spin_orbit_per_eV_per_atom": 0.3, "dimensions_of_bonding": 3, "is_polar": false, "nearest_neighbours_Å": {"Pt–Zn": 2.65, "Ta–Pt": 2.8}, "neighbours": {"Ta": "8 Pt at 2.80 Å and 4 Ta at 2.85 Å [cuboctahedron]", "Pt1": "4 Zn at 2.71 Å, 4 Ta at 2.80 Å and 4 Pt at 2.85 Å [cuboctahedron]", "Pt2": "8 Zn (4 at 2.65 and 4 at 2.67 Å) and 4 Pt at 2.85 Å [cuboctahedron]", "Zn1": "8 Pt at 2.67 Å and 4 Zn at 2.85 Å [cuboctahedron]", "Zn2": "8 Pt (4 at 2.65 and 4 at 2.71 Å) and 4 Zn at 2.85 Å [cuboctahedron]"}, "shortest_distances_of_other_pairs_Å": {"Ta–Zn": 3.76}, "lowest_mixture_of_other_formulas": [{"formula": "PtZn", "space_group": "P4/mmm", "share_of_atoms": 0.5, "formation_energy_eV_per_atom": -0.632, "structure_is_from": "the Materials Project"}, {"formula": "TaPt2Zn", "space_group": "P4/mmm", "share_of_atoms": 0.5, "formation_energy_eV_per_atom": -0.695, "structure_is_from": "Alexandria"}], "energy_above_that_mixture_meV_per_atom": 9}, "notes_on_the_results": {"notes": ["The relaxed crystal is itself among the listed phases, one from Alexandria.", "No lower state came from starting with parallel or opposed spins."]}, "run_times": {"relaxation_and_ground_state": ["The learned potential PET-MAD, first guess at the structure, which DFT may not use (8 atoms): 12 s on 4 vCPUs (AMD EPYC).", "Our DFT code, r²SCAN single point, 9 runs: from 9 s (8 atoms, 288 k-points, light settings) to 51 s (16 atoms, 144 k-points, spin-polarised, light settings) on 4 vCPUs (AMD EPYC), summing to 3.7 min.", "Our DFT code, r²SCAN single point (16 atoms, 144 k-points, spin-polarised, light settings): 37 s on 16 vCPUs (AMD EPYC).", "Our DFT code, r²SCAN relaxation (8 atoms, 324 k-points, 6 steps): 20 s on 4 vCPUs (AMD EPYC).", "Our DFT code, r²SCAN single point with band energies (8 atoms, 392 k-points, bands at 198 k-points): 20 s on 4 vCPUs (AMD EPYC).", "Our DFT code, r²SCAN single point with density of states (8 atoms, 162 k-points, 1,296-point k-mesh for the density of states): 17 s on 4 vCPUs (AMD EPYC).", "Our DFT code, r²SCAN+SOC single point with density of states (8 atoms, 162 k-points, 1,296-point k-mesh for the density of states): 19 s on 16 vCPUs (AMD EPYC).", "Together these used 34 vCPU-minutes."]}}